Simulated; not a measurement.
{"formula": "SrB2TeO6", "space_group": "R-3", "property": "refractive index and optical absorption", "method": {"name": "r²SCAN by independent particles, moved to HSE06's gap, without excitons, local fields, phonons or spin–orbit coupling", "program": "dft", "known_error": "In our tests on 54 crystals with direct gaps over 1.2 eV, it missed the refractive index measured below the gap by 3% on average, while Abbe numbers were about a quarter too high, and absorption near the edge was often only half the measured."}, "notes": ["If p, d or f levels of Te form a band edge, spin–orbit coupling mixes them, which can shrink the spread between polarisations.", "Coordinates of k are in the reciprocal axes of the conventional cell.", "The remaining notes are on the crystal's structure and ground state.", "The gap in r²SCAN is typically 20 to 30% too narrow, by our tests.", "With spin–orbit coupling a gap in r²SCAN is usually too narrow, so it needn't be nearer the real one than the gap without."], "caution": "Some of these results are doubtful; see the notes after them.", "values": {"refractive_index_at_long_wavelengths": 1.98, "electronic_permittivity": 3.92, "refractive_index_at_589_nm": 2.05, "refractive_index_at_589_nm_by_polarisation": {"across c": 2.1, "along c": 1.95}, "birefringence_at_long_wavelengths": 0.124, "birefringence_at_589_nm": 0.153, "abbe_number": 19, "onset_of_direct_absorption_at_1_per_μm_eV": 4.03, "onset_above_band_gap_eV": 0.0, "onset_of_direct_absorption_at_10_per_μm_eV": 4.15, "direct_absorption_at_589_nm_per_μm": 0, "efficiency_of_an_ideal_solar_cell_0.5_μm_thick_by_direct_absorption_percent": 0.0}, "structure": {"cell": {"a": 5.049, "c": 17.365}, "sites": [["Sr", "3a", 0, 0, 0], ["B", "6c", 0, 0, 0.2394], ["Te", "3b", 0, 0, 0.5], ["O", "18f", 0.0322, 0.2876, 0.2418]], "relaxed_in": "r²SCAN", "starting_structure": "a calculated one from the Open Quantum Materials Database"}, "ground_state": {"method": "r²SCAN", "program": "dft", "energy_above_hull_meV_per_atom": 135, "magnetic_order": "none"}, "notes_on_the_results": {"notes": ["Every transition is moved up by 0.74 eV, which makes the least direct gap 4.03 eV, as in HSE06. That is also its band gap.", "The transition across r²SCAN's least direct gap, at the zone-boundary point k = (0.5, 0, 0.5), is allowed: its Kane energy 2|p|²/m is 1.43 eV, as a mean over polarisations (2.1 across c and 0.01 along c).", "Some polarisation reaches 1 per μm at 4.03 eV, and at 4.36 eV all of them do, a spread of 0.33 eV. By axis, it is first reached at 4.03 eV across c and 4.36 eV along c.", "Up to 11 eV, the mean ε₂, smoothed by 0.1 eV, has 5 peaks, of which the lowest in energy and the most prominent are 5.5 at 4.6 eV, 3.5 at 5.2 eV, 4.3 at 5.7 eV and 6.5 at 7.4 eV.", "Spin–orbit coupling, which is left out, narrows the least direct gap by 0.12 eV, and may move the onsets by as much.", "The onsets share the error of HSE06's gap. In our tests on crystals other than halides to which it gave 4 to 6 eV, HSE06 missed 14 measured band gaps by 0.4 eV on average, nearly always too narrow, and 28 edges of absorption by as much, either way."]}, "run_times": {"this_property": ["HSE06 single point with band energies (10 atoms, 50 k-points, bands at 2 k-points): 14 s on 16 vCPUs (AMD EPYC).", "r²SCAN single point with independent-particle optics (10 atoms, 196 k-points, 68 bands, k·p interpolation between the k-points): 26 s on 4 vCPUs (AMD EPYC).", "r²SCAN single point with independent-particle optics (10 atoms, 196 k-points, 1 k-point for the optics, 21 empty bands): 9 s on 4 vCPUs (AMD EPYC).", "Together these used 6.1 vCPU-minutes."]}}